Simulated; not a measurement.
{"formula": "BaSi2O5", "space_group": "Pnma", "property": "surface energy and band edges", "of": {"face": "(1 1 0)", "termination": "O, with O at 0.26 Å and SiO at 0.54 Å beneath it as cut"}, "method": {"name": "r²SCAN on a slab, with HSE06 for the band edges that are marked so", "program": "dft", "known_error": "In our tests on ten faces, ionisation energies were on average 0.4 eV off in HSE06 and 0.8 in r²SCAN, and up to 1.1 and 1.7 too low (MgO), and seven faces' affinities 0.3 and 0.4 eV off on average, and up to 0.9 and 1.2; the surface energy is untested."}, "notes": ["The band edges are the crystal's own, and leave out the face's states in the gap.", "The cut breaks 11.1 Ba–O (2.73 to 3.07 Å) and 2.8 Si–O (1.64 Å) bonds per nm², for the two new faces together.", "The slab is bare and stoichiometric. A learned potential (PET-OMat) chose its cut and starting positions, from which r²SCAN relaxed it, with its middle held. A reconstruction may have been missed.", "The remaining notes are on the crystal's structure and ground state.", "The gap in r²SCAN is typically 20 to 30% too narrow, by our tests."], "caution": "Some of these results are doubtful; see the notes after them.", "values": {"surface_energy_J_per_m2": 1.22, "ionisation_energy_eV": 7.65, "electron_affinity_eV": 2.15, "ionisation_energy_hse06_eV": 8.47, "electron_affinity_hse06_eV": 1.86, "gap_at_face_eV": 3.25, "filled_surface_states_above_valence_top_eV": 2.11, "empty_surface_states_below_conduction_bottom_eV": 0.14, "tensile_surface_stress_averaged_over_directions_N_per_m": 1.8, "outer_atoms_move_out_from_slab_middle_A": {"O": -0.32}}, "structure": {"cell": {"a": 13.557, "b": 7.7, "c": 4.633}, "sites": [["Ba", "4c", 0.0437, 0.25, 0.2152], ["Si", "8d", 0.1834, 0.5481, 0.6378], ["O", "4c", 0.3384, 0.25, 0.0448], ["O", "8d", 0.0865, 0.0375, 0.7619], ["O", "8d", 0.219, 0.0541, 0.3459]], "relaxed_in": "r²SCAN", "starting_structure": "a measured one from the Crystallography Open Database", "slab": {"atoms": 96, "thickness_A": 20.1, "surface_cell": {"a": 4.63, "b": 15.59, "gamma": 90.0}}}, "ground_state": {"method": "r²SCAN", "program": "dft", "energy_above_hull_meV_per_atom": 0, "magnetic_order": "none"}, "notes_on_the_results": {"notes": ["Relaxing moves Si atoms by up to 2.0 Å, so the values are of a face that has rearranged, and may no longer end as it was cut.", "The surface energy isn't converged with thickness: a thinner slab gives 1.34 J/m².", "Those states suggest that broken Si–O bonds are left dangling, and a face that rebonds can have a far lower energy and other band edges.", "The gap at the face isn't converged with thickness: a thinner slab's is at most 2.52 eV.", "The surface stress isn't converged with thickness: a thinner slab gives 0.4 N/m."]}, "run_times": {"this_property": ["The learned potential PET-OMat, first guess at the structure, which DFT may not use (32 atoms): 10 s on 4 vCPUs (Intel Xeon).", "The learned potential PET-OMat, screening and relaxations of candidate slabs, 3 runs (at most 128 atoms): from 3.0 min (1 face) to 9.0 min (14 faces) on 16 vCPUs, summing to 16 min.", "r²SCAN relaxation in a fixed cell, 6 runs (cell with vacuum): from 37 s (32 atoms, 12 k-points, 7 steps) to 15 min (96 atoms, 8 k-points, 19 steps) on 16 vCPUs (AMD EPYC), summing to 42 min.", "r²SCAN single point, 8 runs (cell with vacuum): from 7 s (32 atoms, 15 k-points) to 89 s (128 atoms, 5 k-points) on 16 vCPUs (AMD EPYC), summing to 5.5 min.", "r²SCAN single point, 4 runs (32 atoms): from 21 s (25 k-points) to 33 s (40 k-points) on 4 vCPUs (AMD EPYC), summing to 1.8 min.", "r²SCAN single point with band energies, 3 runs (cell with vacuum): from 46 s (64 atoms, 15 k-points, bands at 22 k-points) to 9.2 min (128 atoms, 5 k-points, bands at 13 k-points) on 16 vCPUs, summing to 13 min.", "r²SCAN single point with band energies, 2 runs (32 atoms, bands at 1 k-point): 24 s (20 k-points) and 26 s (18 k-points) on 4 vCPUs (Intel Xeon).", "HSE06 single point with band energies (32 atoms, 18 k-points, bands at 1 k-point): 2.3 min on 16 vCPUs (Intel Xeon).", "HSE06 single point, 2 runs (cell with vacuum): 1.8 min (32 atoms, 6 k-points) and 7.7 min (64 atoms, 3 k-points) on 16 vCPUs (AMD EPYC).", "HSE06 single point (96 atoms, 3 k-points, cell with vacuum): 12 min on 32 vCPUs (AMD EPYC).", "Together these used 30 vCPU-hours.", "These runs were for 3 cuts of its faces together."]}}